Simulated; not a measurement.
{"formula": "Cs2Rb3KCl6", "space_group": "C2/m", "property": "orbital make-up of the electronic states", "method": {"name": "r²SCAN+rVV10, with Löwdin's projections of the states", "program": "our DFT code", "known_error": "In our tests on 61 crystals, our DFT code and VASP agreed within 0.05 eV on a centre and 1 point on a share nine times in ten, but another choice of orbitals often changes a share by 10 to 60% of itself, and typically moves a centre by 0.1 eV, or by 0.3 for an early metal's d and 0.7 for a metal's p."}, "notes": ["Our DFT code projects the states on free atoms' orbitals, made orthogonal by Löwdin's method, and our own script averages over energy, so counts and shares are approximate.", "A shell's centre is the mean energy of the middle 80% of its filled states, over all its element's atoms, and its marks are the means around their 10% and 90% points. Its count includes its share of the bonds, so a formally empty shell has one too.", "Energies are from the valence-band top, and states are counted down to −17 eV. A shell may have gaps between its marks, so its centre is a mean and needn't be a level. Weight in a distant band can pull a mark far out, and the centre too.", "The shares of the highest filled and the lowest empty state are means over any states that are degenerate with them. Those within 0.3 eV can differ, since a flatter band nearby can outweigh that state.", "The empty d shell of Cs isn't projected on, so the other atoms' shares take in part of that weight.", "These states are calculated without spin–orbit coupling, which would split Cs 5p and Rb 4p.", "The remaining notes are on the crystal's structure and ground state.", "The gap of a halide in r²SCAN+rVV10 is typically 25 to 35% too narrow, by our tests."], "caution": "Some of these results are doubtful; see the notes after them.", "structure": {"cell": {"a": 20.433, "b": 4.674, "c": 9.422, "beta": 103.32}, "sites": [["Cs", "4i", 0.3344, 0, 0.1663], ["Rb", "2a", 0, 0, 0], ["Rb", "4i", 0.3322, 0, 0.6613], ["K", "2c", 0, 0, 0.5], ["Cl", "4i", 0.1622, 0, 0.572], ["Cl", "4i", 0.1625, 0, 0.0965], ["Cl", "4i", 0.4957, 0, 0.7378]], "relaxed_in": "r²SCAN+rVV10", "starting_structure": "a calculated one from the Alexandria database"}, "values": {"filled_shells": {"Cs 5p": {"electrons_per_atom": 6.0, "centre_eV": -5.75, "lower_mark_eV": -5.9, "upper_mark_eV": -5.5}, "Rb 4p": {"electrons_per_atom": 6.0, "centre_eV": -8.19, "lower_mark_eV": -8.4, "upper_mark_eV": -8.1}, "K 3p": {"electrons_per_atom": 6.0, "centre_eV": -11.07, "lower_mark_eV": -11.1, "upper_mark_eV": -11.0}, "Cl 3p": {"electrons_per_atom": 5.8, "centre_eV": -0.32, "lower_mark_eV": -0.7, "upper_mark_eV": -0.1}}, "shares_within_0.3_eV_of_the_valence_band_top_percent": {"Cl 3p": 97, "the rest": 3}, "shares_within_0.3_eV_of_the_conduction_band_bottom_percent": {"Cl 3p": 1, "the rest": 99}, "shares_of_the_highest_filled_state_percent": {"Cl 3p": 98, "the rest": 2}, "shares_of_the_lowest_empty_state_percent": {"the rest": 100}}, "ground_state": {"method": "r²SCAN+rVV10", "program": "our DFT code", "energy_above_hull_meV_per_atom": 28, "magnetic_order": "none"}, "notes_on_the_results": {"notes": ["The highest energy at which Cs 5p holds most of the states is −5.58 eV, and the next band begins 4.70 eV above that. The highest energy at which Rb 4p holds most of the states is −8.03 eV, and the next band begins 2.05 eV above that. The highest energy at which K 3p holds most of the states is −10.98 eV, and the next band begins 2.55 eV above that.", "The rest of the states lies in shells that aren't named, such as most elements' outer s, or in no orbital, as between the atoms. At the conduction-band bottom it is so large that the named shells are a poor description. Most metals' empty p shells aren't projected on, so their neighbours' counts and shares take in part of that weight."]}, "run_times": {"this_property": ["Our DFT code, r²SCAN+rVV10 single point with density of states (12 atoms, 108 k-points, 864-point k-mesh for the density of states): 59 s on 16 vCPUs (Intel Xeon)."]}}